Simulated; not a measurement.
{"formula": "CuMg2Cl6", "space_group": "C2/m", "property": "refractive index and optical absorption", "method": {"name": "r²SCAN+rVV10 by independent particles, moved to HSE06's gap, without excitons, local fields, phonons or spin–orbit coupling", "program": "dft", "known_error": "We have no test on magnets, and in our tests on 54 other crystals with direct gaps over 1.2 eV, it missed the refractive index measured below the gap by 3% on average."}, "notes": ["The onsets share the error of HSE06's gap. In our tests on 44 magnetic insulators of 3d metals, HSE06 missed the measured gap, mostly an edge of absorption, by 0.7 eV on average, and was usually too wide.", "The remaining notes are on the crystal's structure and ground state.", "Without a U, the gap in r²SCAN+rVV10 of a compound with moments on an open d shell can be several times too narrow.", "r²SCAN+rVV10 can choose the wrong magnetic order, or give one to a crystal that really has none."], "caution": "Some of these results are doubtful; see the notes after them.", "structure": {"cell": {"a": 13.146, "b": 3.639, "c": 8.422, "beta": 106.05}, "sites": [["Cu", "2a", 0, 0, 0], ["Mg", "4i", 0.3283, 0, 0.6775], ["Cl", "4i", 0.0327, 0, 0.2824], ["Cl", "4i", 0.3069, 0, 0.3738], ["Cl", "4i", 0.365, 0, 0.9744]], "relaxed_in": "r²SCAN+rVV10", "starting_structure": "a calculated one from the Alexandria database"}, "values": {"refractive_index_at_long_wavelengths": 1.81, "electronic_permittivity": 3.26, "refractive_index_at_589_nm": 1.92, "refractive_index_at_589_nm_by_polarisation": {"at 3° from c": 1.85, "nearly perpendicular to the bc plane": 1.95, "along b": 1.95}, "birefringence_at_long_wavelengths": 0.038, "birefringence_at_589_nm": 0.1, "abbe_number": null, "onset_of_direct_absorption_at_1_per_μm_eV": 2.33, "onset_above_band_gap_eV": 0.16, "onset_of_direct_absorption_at_10_per_μm_eV": 2.5, "direct_absorption_at_589_nm_per_μm": 0, "efficiency_of_an_ideal_solar_cell_0.5_μm_thick_by_direct_absorption_percent": 12.5}, "ground_state": {"method": "r²SCAN+rVV10", "program": "dft", "energy_above_hull_meV_per_atom": 29, "magnetic_order": "antiferromagnetic", "kind_of_order_is_decided_in_this_method": false}, "notes_on_the_results": {"notes": ["Every transition is moved up by 1.91 eV, which makes the least direct gap 2.33 eV, as in HSE06. The band gap in HSE06 is 2.17 eV, and without phonons nothing is absorbed between the two.", "The transition across r²SCAN+rVV10's least direct gap is forbidden or nearly so: its Kane energy 2|p|²/m is under 0.01 eV. No transition at that point up to 3.0 eV higher has a mean Kane energy of 1 eV.", "Some polarisation reaches 1 per μm at 2.33 eV, and each has done so by 2.91 eV. But they don't all reach it at once until 3.32 eV.", "Up to 9 eV, the mean ε₂, smoothed by 0.1 eV, has 5 peaks, of which the lowest in energy and the most prominent are 1.1 at 2.5 eV, 1.4 at 3.7 eV, 0.96 at 4.2 eV and 1.3 at 5.2 eV.", "The mean index doesn't rise from 656 nm to 486, where it is 1.88 and 1.85, so it has no Abbe number.", "Sunlight (AM1.5G) offers 11.2 mA/cm² above the band gap of 2.17 eV, of which a film 500 nm thick on a mirror, with no reflection at its front, absorbs 7.3 by direct transitions. With only the radiative loss of a perfect absorber with that gap, a film's efficiency would be 12.5%. That is as uncertain as the absorption near the edge.", "The shift exceeds the gap that it corrects, so the strength of the absorption near the edge is uncertain. Where that absorption is strong, the index is uncertain too, even at long wavelengths. In a magnet one shift for all transitions is crude, and those within an ion's own shell, which colour many such crystals, are missing. Local fields would lower the index and the absorption most for light polarised perpendicular to its layers. In our tests on four layered semiconductors, that index less the one within the layers was 0.2 to 0.6 too high, so a large birefringence may be half the real one, and a small one many times too small or of the wrong sign.", "The remaining notes are on the crystal's structure and ground state.", "The magnetic order is undecided, since the lowest states are too close to rank with confidence."]}, "run_times": {"this_property": ["HSE06 single point with band energies (18 atoms, 24 k-points, bands at 6 k-points, spin-polarised): 62 s on 16 vCPUs (Intel Xeon).", "r²SCAN+rVV10 single point with independent-particle optics (18 atoms, 120 k-points, 155 bands, k·p interpolation between the k-points, spin-polarised): 73 s on 16 vCPUs (Intel Xeon).", "r²SCAN+rVV10 single point with independent-particle optics (18 atoms, 120 k-points, 1 k-point for the optics, 23 empty bands, spin-polarised): 44 s on 16 vCPUs (Intel Xeon).", "Together these used 48 vCPU-minutes."]}}